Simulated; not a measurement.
{"material": "amorphous Si₃N₄", "defect": "Au in place of Si", "method": "These results are calculated by density functional theory, in the hybrid HSE06 unless a key names another functional. The film is modelled by 6 periodic cells, with no surface, which were chosen from 32 for a low energy, a wide gap and few dangling bonds. First learned NEP potentials quenched them from the melt at about 20 K/ps and a chosen density, with springs against gas molecules, and the learned PET-MAD-S 1.6 annealed those. r²SCAN then aged each by keeping whichever of over 100 local disturbances lowered it, and r²SCAN+rVV10 relaxed it to zero stress. Plain r²SCAN then relaxed its atoms once more. Each site is a random Si atom of a cell. The film only relaxes about the defect, and isn't melted or annealed with it, so an impurity that was there during growth may be bonded otherwise. Our plane-wave PAW DFT code relaxed each charge at fixed volume and spin, first in r²SCAN (500 eV) from distorted starts and from the neighbouring charges' structures, and then in HSE06 (450 eV) from the best of those, at Γ. Spin–orbit coupling and zero-point motion are left out. Charged cells have Kumagai and Oba's correction, and vertical levels that of Gake et al., both in our own code, with the film's dielectric constants from perturbation theory in r²SCAN, at Γ in one to three of its cells. A carrier that is trapped away from the defect gets a point charge of its own, even in a neutral cell. Where such a neutral has one pair and no spin, the defect's point charge is shifted by the dipole of the ions' moves. With a distant carrier the correction is rough, and can be off by more than the error stated below.", "known_error": "In our tests, mostly on vacancies, H and main-group guests in oxides and nitrides, a site's thermodynamic level in HSE06 moved by 0.05 eV in VASP at the same structures (root mean square), by 0.2 in a cell four times as large, and by 0.2 with 60% more starts, which moved a mean of six sites by 0.1. Most hardly moved, and a few by 1 eV or more. Those starts moved HSE06's vertical levels by 0.4 eV, and formation energies in both HSE06 and r²SCAN by 0.2, apart from two sites in Si₃N₄. Where we compared them, HSE06's gaps of such cells lay from about 1.5 eV under measured ones (SiO₂ and AlN) to about 1 over (Nb₂O₅), so whether a level near an edge is in a real film's gap isn't settled.", "check_against_measurements": "We found no measured level of an identified defect in an amorphous nitride. In HSE06, eleven vertical levels in amorphous oxides were 0.9 eV from measured absorption, photoemission and detrapping energies (root mean square), which misses our bar of 0.6, though an absorption also has the attraction that these leave out. The error in a change was 1.2 eV, against 2.1 for predicting none. HSE06's thermodynamic levels in two silicate glasses failed against redox potentials in melts: under 80% of pairs were in order, and changes were worse than predicting none. A melt compensates each charge and these cells don't, and the errors follow the defect's charge, by about 1 eV for each unit.", "definitions": "A level is the Fermi level at which two relaxed charges are equal in energy, whatever barrier lies between them. A vertical level keeps the atoms of its first charge, and has no attraction between electron and hole. Each method's edges are its own highest filled and lowest empty levels of the same cell with nothing added. They can be tail states, and they and the film's own traps can lie on the miscoordinated atoms that a fast quench leaves. U is the level at which a charge gains an electron less that at which it loses one. It is given only at sites where every carrier is on or beside the defect, and the spin on the Au changes in both steps with no bond between anions made or broken, so its mean needn't be the difference of the mean levels. A carrier counts as spread if under about half of it lies in a sphere of 15 atoms' volume. So small a cell can't hold a shallow, hydrogen-like state. A state with no unpaired electron is spin-restricted. Some vertical levels' final states were also tried with two unpaired electrons, of parallel or opposed spins, and the lowest that is on or beside the defect counts. Each method has its own state of each charge, which is the lowest that it found before any correction, except that one with a spread carrier has to be 0.7 eV lower to count, and one with a carrier trapped elsewhere 0.5 eV. Charges that weren't tried can be lower, as the film itself can trap further carriers. A bond is any contact within 0.45 Å of the covalent radii's sum that no third atom bridges at over 80°. But two cations, or two anions, that have two N or O neighbours in common count as bonded only if they share a filled orbital near the gap. Formation energies have the Fermi level at the method's own valence edge, and exchange atoms with fcc Au and Si. They leave out what the glass itself gained, where undoing the defect shows a gain. If the Au held all the change, its formal valence would be the charge plus 4. An atom's spin or share is that in its Voronoi cell. Where a state lists contacts between the film's cations, two that have an N or O neighbour in common appear only if they share a filled orbital near the gap. A real bond can be missing from that list.", "charges_tried": ["0", "−1", "−2", "−3"], "site": "6 of 6", "place_angstrom": [5.44, 9.52, 8.44], "bonds_of_the_Si_that_was_there_in_r2scan": "N at 1.70, N at 1.73, N at 1.74, N at 1.94 Å", "the_host_cells_atoms_by_number_of_bonds_in_r2scan": {"N": {"2": 1, "3": 60, "4": 3}, "Si": {"4": 46, "5": 2}}, "structure_before_relaxing_made_from_the_r2scan_host": {"lattice_angstrom": [[10.866, -0.088, 0.295], [-0.088, 10.494, 0.04], [0.295, 0.04, 10.724]], "positions_angstrom": {"N1": [0.56, 8.47, 8.02], "N2": [6.77, 1.31, 4.65], "N3": [5.46, 4.02, 6.15], "N4": [11.08, 0.32, 6.67], "N5": [6.6, 5.44, 7.87], "N6": [0.58, 2.93, 6.94], "N7": [1.44, 10.17, 0.39], "N8": [7.88, 6.0, 10.3], "N9": [8.5, 2.17, 2.71], "N10": [9.16, 0.1, 4.57], "N11": [7.4, 5.54, 5.11], "N12": [8.8, 4.0, 6.97], "N13": [10.14, 1.67, 0.5], "N14": [2.56, 9.46, 6.2], "N15": [0.53, 8.18, 5.36], "N16": [10.78, 8.97, 2.85], "N17": [2.85, 3.93, 5.92], "N18": [7.27, 5.29, 2.46], "N19": [3.77, 9.6, 8.88], "N20": [6.74, 8.08, 8.52], "N21": [9.9, 2.83, 4.82], "N22": [2.49, 5.02, 10.79], "N23": [3.82, 8.86, 0.98], "N24": [2.73, 0.16, 2.77], "N25": [8.17, 10.1, 2.03], "N26": [4.64, 6.51, 2.17], "N27": [5.17, 9.72, 3.69], "N28": [9.37, 2.07, 8.68], "N29": [5.74, 4.02, 1.01], "N30": [5.74, 1.39, 2.04], "N31": [5.2, 10.49, 7.02], "N32": [3.22, 2.82, 1.86], "N33": [2.08, 2.42, 10.16], "N34": [2.97, 1.57, 7.5], "N35": [4.16, 4.04, 8.75], "N36": [0.48, 3.46, 2.01], "N37": [10.99, 0.88, 2.86], "N38": [0.36, 0.39, 8.91], "N39": [8.87, 3.8, 0.54], "N40": [10.94, 6.4, 10.22], "N41": [3.0, 8.14, 3.52], "N42": [2.31, 6.0, 8.01], "N43": [2.71, 6.46, 5.18], "N44": [4.73, 4.79, 3.91], "N45": [5.19, 7.09, 4.96], "N46": [8.89, 6.88, 6.83], "N47": [2.33, 7.55, 10.11], "N48": [9.02, 7.32, 1.6], "N49": [9.65, 6.61, 4.09], "N50": [7.03, 9.1, 5.88], "N51": [7.68, 1.71, 10.8], "N52": [6.64, 2.66, 8.36], "N53": [9.05, 9.47, 7.54], "N54": [0.88, 6.53, 1.98], "N55": [0.31, 5.39, 5.89], "N56": [9.08, 8.6, 9.98], "N57": [6.46, 8.27, 0.68], "N58": [6.57, 10.36, 9.38], "N59": [4.82, 1.87, 10.21], "N60": [4.96, 6.52, 9.99], "N61": [7.26, 7.85, 3.43], "N62": [4.25, 1.96, 4.33], "N63": [1.7, 2.18, 4.42], "N64": [8.2, 1.24, 6.52], "Si65": [0.89, 9.34, 6.56], "Si66": [2.95, 9.13, 10.43], "Si67": [10.32, 6.74, 5.67], "Si68": [1.88, 3.47, 0.88], "Si69": [6.73, 0.32, 6.06], "Si70": [2.07, 5.41, 6.33], "Si71": [3.76, 9.37, 2.68], "Si72": [5.75, 5.49, 5.22], "Si73": [10.85, 1.45, 8.01], "Si74": [4.27, 3.53, 5.05], "Si75": [6.41, 1.53, 9.67], "Si76": [9.79, 2.87, 1.7], "Si77": [5.62, 3.99, 7.84], "Si78": [1.17, 6.35, 0.41], "Si79": [3.48, 2.45, 9.13], "Si80": [1.11, 10.22, 2.11], "Si81": [9.62, 10.22, 3.07], "Si82": [3.46, 5.54, 9.41], "Si83": [9.39, 6.96, 10.65], "Si84": [1.24, 7.14, 8.8], "Si85": [6.53, 6.42, 9.26], "Si86": [8.01, 6.3, 3.68], "Si87": [8.48, 1.75, 4.43], "Si88": [5.54, 5.07, 2.37], "Si89": [2.92, 1.78, 3.28], "Si90": [7.44, 4.7, 0.83], "Si91": [7.69, 8.43, 1.91], "Si92": [6.12, 8.46, 4.52], "Si93": [4.84, 7.47, 0.77], "Si94": [11.19, 2.34, 3.77], "Si95": [7.95, 5.44, 6.74], "Si96": [9.18, 2.37, 10.31], "Si97": [10.43, 7.3, 2.68], "Si98": [4.79, 2.54, 1.08], "Si99": [10.35, 3.78, 6.24], "Si100": [3.87, 6.66, 3.83], "Si101": [8.17, 2.56, 7.61], "Si102": [7.41, 8.99, 9.97], "Si103": [7.93, 8.29, 7.11], "Si104": [7.45, 1.14, 1.7], "Si105": [10.16, 9.35, 8.9], "Si106": [2.25, 8.09, 5.03], "Si107": [3.48, 10.44, 7.3], "Si108": [5.49, 0.96, 3.66], "Si109": [2.04, 2.47, 6.17], "Si110": [0.99, 1.05, 10.33], "Si111": [9.46, 0.06, 6.2], "Au112": [5.44, 9.52, 8.44]}}, "gap_in_hse06_ev": 3.91, "gap_in_r2scan_ev": 3.02, "levels": [{"charges": "0/−1", "above_valence_edge_in_hse06_ev": null, "below_conduction_edge_in_hse06_ev": null, "notes_on_hse06": ["Here there is no value, as our model of point charges can't reliably place the carriers of charge 0 and −1."]}, {"charges": "−1/−2", "above_valence_edge_in_hse06_ev": null, "below_conduction_edge_in_hse06_ev": null, "notes_on_hse06": ["Here there is no value, as our model of point charges can't reliably place the carriers of charge −1."]}, {"charges": "−2/−3", "above_valence_edge_in_hse06_ev": 1.98, "below_conduction_edge_in_hse06_ev": 1.94, "above_valence_edge_in_r2scan_ev": 1.43}, {"charges": "−1/−3", "above_valence_edge_in_hse06_ev": null, "below_conduction_edge_in_hse06_ev": null, "notes_on_hse06": ["Here there is no value, as our model of point charges can't reliably place the carriers of charge −1."]}], "vertical_levels": [{"from_charge": "−2", "to_charge": "−1", "above_valence_edge_in_hse06_ev": 0.65, "below_conduction_edge_in_hse06_ev": 3.27}, {"from_charge": "−2", "to_charge": "−3", "above_valence_edge_in_hse06_ev": 2.98, "below_conduction_edge_in_hse06_ev": 0.93}], "states_in_hse06": [{"charge": "0", "unpaired_electrons": 1, "carriers": "some trapped elsewhere in the film", "lowest_of_the_charges_tried_at_fermi_levels": "unknown, as one charge has no reliable energy", "bonds_of_the_added_Au": "N at 2.04, N at 2.10 Å", "new_bonds_between_anions": ["N51–N58 at 1.46 Å"], "atoms_with_most_spin": [{"atom": "N54", "spin": 0.77, "from_the_added_atom_angstrom": 6.0, "bonds": "Si at 1.68, Si at 1.70 Å"}], "trapped_pairs": [{"what": "two holes, in a new bond", "mainly_on": [{"atom": "N51", "from_the_added_atom_angstrom": 4.6, "bonds": "N at 1.46, Si at 1.72, Si at 1.75 Å"}, {"atom": "N58", "from_the_added_atom_angstrom": 3.2, "bonds": "N at 1.46, Si at 1.76, Si at 1.76 Å"}]}], "other_minima": [{"uncorrected_energy_over_this_in_hse06_ev": 1.35, "unpaired_electrons": 3}, {"uncorrected_energy_over_this_in_hse06_ev": 2.57, "unpaired_electrons": 3, "carriers": "some away from the defect"}, {"uncorrected_energy_over_this_in_hse06_ev": 3.25, "unpaired_electrons": 3, "carriers": "some away from the defect"}], "unpaired_electrons_tried_in_either_method": [1, 3], "starts": {"HSE06": 7, "r²SCAN": 20}, "largest_force_ev_per_angstrom": 0.025, "relaxed_positions_of_atoms_that_moved_over_0.15_angstrom": {"N19": [3.32, 9.78, 8.95], "N20": [6.96, 8.0, 8.63], "N31": [5.31, 11.1, 7.38], "N32": [3.22, 2.72, 1.73], "N39": [8.71, 3.54, 0.51], "N50": [6.86, 9.19, 5.99], "N51": [7.75, 1.24, 10.67], "N58": [7.09, 10.75, 9.78], "N59": [4.75, 1.78, 10.0], "Si69": [6.69, 0.44, 6.16], "Si75": [5.98, 1.24, 8.91], "Si76": [9.74, 2.73, 1.66], "Si96": [9.15, 2.14, 10.26], "Si98": [4.81, 2.42, 0.91], "Si104": [7.43, 0.99, 1.68], "Si107": [3.53, 10.5, 7.43], "Au112": [4.96, 8.63, 8.57]}}, {"charge": "−1", "unpaired_electrons": 0, "carriers": "some trapped elsewhere in the film", "lowest_of_the_charges_tried_at_fermi_levels": "unknown, as one charge has no reliable energy", "bonds_of_the_added_Au": "N at 2.04, N at 2.11 Å", "new_bonds_between_anions": ["N51–N58 at 1.46 Å"], "trapped_pairs": [{"what": "two holes, in a new bond", "mainly_on": [{"atom": "N51", "from_the_added_atom_angstrom": 4.6, "bonds": "N at 1.46, Si at 1.72, Si at 1.75 Å"}, {"atom": "N58", "from_the_added_atom_angstrom": 3.2, "bonds": "N at 1.46, Si at 1.76, Si at 1.76 Å"}]}], "other_minima": [{"uncorrected_energy_over_this_in_hse06_ev": 1.33, "unpaired_electrons": 2, "carriers": "on or beside the defect"}, {"uncorrected_energy_over_this_in_hse06_ev": 2.63, "unpaired_electrons": 2}], "unpaired_electrons_tried_in_either_method": [0, 2], "starts": {"HSE06": 4, "r²SCAN": 28}, "largest_force_ev_per_angstrom": 0.016, "relaxed_positions_of_atoms_that_moved_over_0.15_angstrom": {"N19": [3.33, 9.81, 8.96], "N20": [6.97, 8.01, 8.63], "N31": [5.31, 11.11, 7.37], "N39": [8.71, 3.54, 0.52], "N50": [6.85, 9.19, 5.99], "N51": [7.74, 1.24, 10.67], "N58": [7.08, 10.76, 9.78], "N59": [4.75, 1.8, 10.0], "Si69": [6.69, 0.44, 6.17], "Si75": [5.97, 1.25, 8.91], "Si76": [9.75, 2.72, 1.66], "Si96": [9.15, 2.14, 10.27], "Si98": [4.81, 2.43, 0.91], "Si104": [7.43, 0.99, 1.68], "Si107": [3.52, 10.51, 7.44], "Au112": [4.95, 8.63, 8.57]}}, {"charge": "−2", "unpaired_electrons": 1, "carriers": "on or beside the defect", "lowest_of_the_charges_tried_at_fermi_levels": "unknown, as one charge has no reliable energy", "formation_energy_in_r2scan_ev": 7.03, "correction_included_in_hse06_ev": 0.43, "bonds_of_the_added_Au": "N at 2.03, N at 2.11, N at 2.27 Å", "atoms_with_most_spin": [{"atom": "Au112", "spin": 0.4}, {"atom": "N58", "spin": 0.33, "from_the_added_atom_angstrom": 2.3, "bonds": "Si at 1.67, Si at 1.68, Au at 2.27 Å"}], "unpaired_electrons_tried_in_either_method": [1], "starts": {"HSE06": 1, "r²SCAN": 22}, "largest_force_ev_per_angstrom": 0.008, "relaxed_positions_of_atoms_that_moved_over_0.15_angstrom": {"N19": [3.39, 9.86, 8.92], "N20": [6.99, 7.87, 8.57], "N31": [5.05, 10.94, 6.81], "N58": [6.69, 10.33, 9.29], "Au112": [5.12, 8.85, 8.6]}}, {"charge": "−3", "unpaired_electrons": 0, "carriers": "on or beside the defect", "lowest_of_the_charges_tried_at_fermi_levels": "unknown, as one charge has no reliable energy", "formation_energy_in_r2scan_ev": 8.46, "correction_included_in_hse06_ev": 1.2, "bonds_of_the_added_Au": "N at 2.06, N at 2.15 Å", "unpaired_electrons_tried_in_either_method": [0, 2], "starts": {"HSE06": 1, "r²SCAN": 15}, "largest_force_ev_per_angstrom": 0.041, "relaxed_positions_of_atoms_that_moved_over_0.15_angstrom": {"N19": [3.33, 9.83, 8.9], "N20": [6.95, 7.85, 8.55], "N31": [5.04, 11.0, 6.78], "N58": [6.88, 10.42, 9.2], "N60": [5.02, 6.38, 10.04], "Si69": [6.63, 0.39, 6.14], "Si75": [6.46, 1.41, 9.59], "Au112": [4.95, 8.63, 8.47]}}]}